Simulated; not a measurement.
{"formula": "La2Be2GeO7", "space_group": "P-42_1m", "property": "effective masses", "method": {"name": "r²SCAN without spin–orbit coupling or phonons, as the bare bands' conductivity masses, averaged over each edge's carriers at 300 K", "program": "The DFT code and BoltzTraP2 26.3.1", "known_error": "In our tests against HSE06 with spin–orbit coupling, r²SCAN's mean masses were 8% off for the electrons of 12 semiconductors and 13% off for the holes of nine, which were mostly too light."}, "notes": ["A carrier's mass is the harmonic mean over directions.", "The distance to the next band is the least at one k-point, among the states within 0.1 eV of the edge.", "The remaining notes are on the crystal's structure and ground state.", "The gap in r²SCAN is typically 20 to 30% too narrow, by our tests."], "structure": {"cell": {"a": 7.682, "c": 4.959}, "sites": [["La", "4e", 0.1608, 0.6608, 0.498], ["Be", "4e", 0.3672, 0.8672, 0.0372], ["Ge", "2a", 0, 0, 0], ["O", "2c", 0, 0.5, 0.8357], ["O", "4e", 0.3577, 0.8577, 0.7191], ["O", "8f", 0.077, 0.1735, 0.803]], "relaxed_in": "r²SCAN", "starting_structure": "a measured one from the Crystallography Open Database"}, "values": {"electron_mass_mₑ": 0.59, "electron_masses_by_direction_mₑ": {"in the ab plane": 0.52, "along c": 0.81}, "electron_density_of_states_mass_mₑ": 0.57, "effective_density_of_conduction_states_at_300_K_per_cm3": 1.1e+19, "conduction_bottom_at": "Γ", "distance_to_the_next_conduction_band_eV": 0.34, "hole_mass_mₑ": 2.8, "hole_masses_by_direction_mₑ": {"in the ab plane": 2.7, "along c": 2.9}, "hole_density_of_states_mass_mₑ": 2.6, "effective_density_of_valence_states_at_300_K_per_cm3": 1e+20, "valence_top_at": "Γ", "distance_to_the_next_valence_band_eV": 0.18}, "ground_state": {"method": "r²SCAN", "program": "dft", "energy_above_hull_meV_per_atom": 0, "magnetic_order": "none"}, "run_times": {"this_property": ["r²SCAN single point with band energies, 5 runs (24 atoms, 45 k-points): from 10 s (bands at 30 k-points) to 48 s (bands at 320 k-points) on 16 vCPUs (AMD EPYC), summing to 2.4 min.", "r²SCAN single point with band energies (24 atoms, 45 k-points, bands at 3 k-points): 17 s on 4 vCPUs (AMD EPYC).", "BoltzTraP2, band interpolation and Boltzmann transport (24 atoms, 7 bands, 172 irreducible k-points): 9 s on 4 vCPUs (AMD EPYC).", "Together these used 39 vCPU-minutes."]}}